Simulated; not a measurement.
{"formula": "Ca2SnGe", "space_group": "Amm2", "property": "electric field gradients and quadrupole couplings", "method": {"name": "r²SCAN", "program": "dft", "known_error": "In our tests on 74 crystals, 83 quadrupole couplings of various elements lay typically 10% from the measured ones, and within 25% four times in five, though small ones can be far off."}, "notes": ["The gradients are for atoms at rest. Vzz is the tensor's principal value of largest size. A coupling is the size of eQVzz/h, for the isotope's tabulated quadrupole moment Q (Stone, IAEA, INDC(NDS)-0833, 2021). A site's number counts its element's sites in the structure's order.", "Spin–orbit coupling is left out, which can move the gradients at and beside Sn. In our tests it moved some heavy elements' by next to nothing, and Bi's in Bi₂Se₃ by over half."], "caution": "Some of these results are doubtful; see the notes after them.", "values": {"sites": {"Ca1": {"Vzz_1e21_V_per_m2": -0.51, "asymmetry": 0.41, "Vzz_axis": "along a", "isotope": "43Ca", "quadrupole_coupling_size_MHz": 0.508, "highest_NQR_line_MHz": 0.107}, "Ca2": {"Vzz_1e21_V_per_m2": -1.01, "asymmetry": 0.04, "Vzz_axis": "along a", "isotope": "43Ca", "quadrupole_coupling_size_MHz": 0.995, "highest_NQR_line_MHz": 0.213}, "Sn": {"Vzz_1e21_V_per_m2": -19.0, "asymmetry": 0.56}, "Ge": {"Vzz_1e21_V_per_m2": -10.5, "asymmetry": 0.41, "isotope": "73Ge", "quadrupole_coupling_size_MHz": 49.6, "highest_NQR_line_MHz": 8.15}}}, "structure": {"cell": {"a": 4.181, "b": 4.709, "c": 11.179}, "sites": [["Ca", "2a", 0, 0, 0], ["Ca", "2b", 0.5, 0, 0.2723], ["Sn", "2a", 0, 0, 0.7106], ["Ge", "2b", 0.5, 0, 0.5499]], "relaxed_in": "r²SCAN", "starting_structure": "a calculated one from the Open Quantum Materials Database"}, "ground_state": {"method": "r²SCAN", "program": "dft", "energy_above_hull_meV_per_atom": 22, "magnetic_order": "none"}, "notes_on_the_results": {"notes": ["At Sn and Ge, a coarser mesh of k-points may change the gradient by up to a quarter, or by 0.04 × 10²¹ V/m² where it is small.", "The remaining notes are on the crystal's structure and ground state.", "Another structure of this formula, one from Alexandria in space group P2_1/m, lies 5 meV per atom below the crystal."]}, "run_times": {"this_property": ["r²SCAN single point with electric field gradients, 2 runs (4 atoms): 19 s (3,840 k-points) and 34 s (9,216 k-points) on 16 vCPUs (AMD EPYC)."]}}